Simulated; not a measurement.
{"title": "Co-reactant's ligand exchange, on α-cristobalite SiO₂(101) with 4.9 single silanols per nm²: first Ti(C₅Me₅)(OMe)₃ binds at O–H and loses OMe as MeOH; and in this step H₂O replaces the grafted group's OMe with OH, releasing MeOH", "sort": "co-reactant's ligand exchange", "process": "Steps of this sort occur in a co-reactant's half-cycle of atomic layer deposition. These molecules and this surface are one of many combinations that were calculated for comparison, and need not be a working process.", "equation": "O–Ti(C₅Me₅)(OMe)₂* + H₂O → O–Ti(C₅Me₅)(OH)(OMe)* + MeOH", "notation": "A star marks what is bound to the surface. The atoms before a grafted atom count the surface's hydrogens that its ligands have taken, and it may be bonded to more. C₅Me₅ is pentamethylcyclopentadienyl and OMe is methoxo.", "surface": "α-cristobalite SiO₂(101) with 4.9 single silanols per nm², carrying the product of O–H* + Ti(C₅Me₅)(OMe)₃ → O–Ti(C₅Me₅)(OMe)₂* + MeOH. Its Ti atom is bonded to one O of the face's own", "molecules": ["Ti(C₅Me₅)(OMe)₃, trimethoxo(pentamethylcyclopentadienyl)titanium", "H₂O, water", "MeOH, methanol"], "series": [{"series": "on several surfaces: first Ti(C₅Me₅)(OMe)₃ binds at X–H and loses OMe as MeOH; and in this step H₂O replaces the grafted group's OMe with OH, releasing MeOH", "what_changes": "the surface", "here": "α-cristobalite SiO₂(101) with 4.9 single silanols per nm²"}, {"series": "on α-cristobalite SiO₂(101) with 4.9 single silanols per nm²: first a precursor of Ti binds at O–H and loses OMe as MeOH; and in this step H₂O replaces the grafted group's OMe with OH, releasing MeOH", "what_changes": "the rest of the precursor", "here": "Ti(C₅Me₅)(OMe)₃"}, {"series": "on α-cristobalite SiO₂(101) with 4.9 single silanols per nm²: first Ti(C₅Me₅)(OMe)₃ binds at O–H and loses OMe as MeOH; and in this step H₂O replaces the grafted group's L with OH, releasing HL", "what_changes": "which ligand L reacts", "here": "OMe"}, {"series": "on α-cristobalite SiO₂(101) with 4.9 single silanols per nm²: first Ti(C₅Me₅)(OMe)₃ binds at O–H and loses OMe as MeOH; and in this step HY replaces the grafted group's OMe with Y, releasing MeOH", "what_changes": "the molecule HY", "here": "H₂O"}, {"series": "on α-cristobalite SiO₂(101) with 4.9 single silanols per nm²: first Ti(C₅Me₅)(OMe)₃ binds at O–H and loses OMe as MeOH; and in this step H₂O replaces the grafted group's OMe with OH, releasing MeOH, with or without a helper, whose own adsorption counts in energies from the gas", "what_changes": "the helping molecule", "here": "none"}], "method": {"slab": "The slab was cut from the bulk crystal, with two sheets of tetrahedra. Its lowest layers are held at the bulk's places, and their cut bonds are capped with H. Its top was annealed with the learned potential PET-MAD-S 1.6, and r²SCAN+rVV10 then chose among several forms. The cell has r²SCAN+rVV10's own lattice constants. For this record DFT relaxed all but the 40 held atoms of the slab's 147 (TiSi₃₂C₁₂H₃₆O₆₆), in a periodic cell of 12.86 by 12.86 Å at 99° (1.63 nm²) that is 27.5 Å high. Any DFT that went into making the slab beforehand, as for its lattice constants, was done in our DFT code, another plane-wave PAW code.", "dft": "Plane-wave PAW DFT in VASP 6.6.1, with a cutoff of 500 eV, the Γ point alone, Gaussian smearing of 0.01 eV and a dipole correction. Each gas is one molecule in a box, at the same cutoff. The PAW datasets are VASP's C_GW_new, H_GW, O_GW_new, Si and Ti_sv_GW, whose projectors are applied in real space on slabs. Structures were converged on r²SCAN+rVV10's own forces, to 0.03 eV/Å unless a doubt says otherwise, by our optimiser, in which a learned potential only chooses the next point. Each energy is then a single point from a fresh start, with its total moment held at a whole number. Where a closed shell on a slab had orbitals that polarise easily, or a narrow gap, a start with opposed moments was tried too, and a triplet if that won, if the gap was narrow or, in r²SCAN+rVV10, if one atom had filled and empty levels close together. A molecule with a small gap was tried at other total moments. Other methods began from r²SCAN+rVV10's moments, and on a slab kept an open shell's total. The lowest state is given, and that search can miss a lower one. The values in HSE06-D3(BJ), rev-vdW-DF2 and RPBE are such single points on r²SCAN+rVV10's structures, and not those methods' own minima or saddles. RPBE has no dispersion term, so can put a state that dispersion binds, as it does a large adsorbed molecule, far too high. Short launches in RPBE start each run, seed its spins, and print the charges of r²SCAN+rVV10's orbitals, which they then hold still. Their energies and forces, of which VASP can warn, aren't used.", "search": "Paths were searched with the potential PET-MAD (PET-MAD-S 1.6, learned from r²SCAN without spin), with D3(BJ) added. From 6 choices of reacting atoms it relaxed 215 poses with the bonds half made, tried to climb from 32 of them to saddles, and drove the bonds from 20 other starts, and found 46 paths, repeats included. The choices were of these sorts: at the grafted Ti, with the molecule's hydrogen going straight to the OMe; at the grafted Ti, with the molecule's proton passed on by an OH bonded to one Si. A second learned potential made 165 further searches for saddles and relaxed 200 poses of the adsorbed gas. 10 of the lowest paths were then tried in DFT. The record gives one that runs downhill from the gas if there is one, and otherwise the lowest, preferring those without side reactions. Each saddle has a negative curvature in DFT, and was followed down on both sides. A lower path, or another reaction altogether, may exist. Any barrier between the gas and the path's start wasn't searched for in DFT.", "clusters": "A value “on a cluster” is the slab's in HSE06-D3(BJ), plus the named method's less HSE06-D3(BJ)'s on C6H16O5SiTi, which is cut from each structure around the reacting atoms, with H on its 10 cut bonds. A gas is its own cluster. Those runs are PySCF's, all-electron and scalar-relativistic (X2C), with density fitting and no counterpoise correction. The functionals are in x2c-TZVPPall with added diffuse functions, and the VV10 and rVV10 terms are evaluated on densities that were converged without them. Whatever the cluster leaves out, such as most of a molecule's binding by dispersion, stays the hybrid's. As a test of the cut, the change from r²SCAN+rVV10 to HSE06-D3(BJ) in the barrier differs by 0.02 eV between cluster and slab, or 2% of that value. In six other cases, ωB97M-V's values on a cluster lay a mean 0.07 eV (6%) from its values on the whole slab in our DFT code, mostly binding more, and 0.19 eV (25%) for one adsorption.", "zero_point_terms": "They are harmonic, from the vibrations of 12 atoms at and around the reacting bonds, with all the others held. Each is for r²SCAN+rVV10's own states, and needn't suit a method whose value is between others. DFT's are from central differences of 0.03 Å, which soften the turning of an X–H, so that a free H₂'s or HF's reads up to about 200i cm⁻¹. "}, "known_errors": ["This sort of step missed our check against measurements. Against 4 measured apparent activation energies, of silanes with silica's OH and of water with Al–CH₃, with zero-point terms added, r²SCAN+rVV10 was off by 0.27 eV on average (31% of their mean size), and too low in 2. On the same structures the error was 0.26 eV (30%) in HSE06-D3(BJ), 0.28 eV (33%) in rev-vdW-DF2, 0.48 eV (56%) in RPBE. Of 5 differences over 0.3 eV between those cases, r²SCAN+rVV10 had the right sign in 3, and was off by 0.45 eV (55%) on average. One reference was measured in supercritical CO₂, and one is our slope through two measured rates. No barrier of a metal precursor, or on a nitride, was checked. As a rough test of energies, one molecule's ligand exchanges in r²SCAN+rVV10 released this share of a whole cycle's measured heat, which includes the film's condensation: 72% for Al₂O₃. These checks, and any counts of repeated searches, are from calculations in our DFT code, another code. On our DFT code's structures for 81 cases, VASP's barriers and energies differed from that code's by a mean 0.016 eV in r²SCAN+rVV10 (1.4% of their mean size), by 0.009 eV or less in HSE06-D3(BJ) and RPBE (under 1%), and by 0.031 eV in rev-vdW-DF2 (3%). In the 38 quickest of 64 cases that were repeated whole, r²SCAN+rVV10's values differed by a median 0.013 eV (1%). But three of those searches ended with another path or site, and had values up to fourfold, or 1.5 eV, apart.", "In 97 random steps of this kind, searched with one potential, a second search with twice the tries found a path more than 0.1 eV lower, or one with no barrier, in 16, where barriers averaged 0.9 eV. Three slower ones hadn't ended, and neither search can find a mechanism that wasn't among its routes.", "In our DFT code, a finer k-mesh moved barriers and reaction energies by under 0.01 eV on average (under 1%), and by 0.17 eV at most.", "Energies are electronic ones, extrapolated to no smearing, with no zero-point, thermal or entropy terms and no spin–orbit coupling. They hold for this slab and coverage, and the slab's size wasn't varied for this case."], "reacting_bonds": {"site_and_mechanism": "at the grafted Ti, with the molecule's proton passed on by an OH bonded to one Si", "bonds_to_form": ["Ti112–O148", "H149–O106", "H109–O139"], "bonds_to_break": ["O148–H149", "O106–H109"], "bonds_free_to_break_or_stay": ["Ti112–O139"]}, "outcome": "One saddle was found on the path. The path's largest rise is from the path's start to the products apart.", "values": [{"quantity": "barrier", "definition": "The energy of the saddle less that of the path's start.", "eV": {"r²SCAN+rVV10": 0.7, "HSE06-D3(BJ)": 0.87, "rev-vdW-DF2": 0.74, "RPBE": 1.05, "ωB97M-V on a cluster": 0.86}, "agreement": "The slab's 3 methods with dispersion span 0.17 eV, or 24% of r²SCAN+rVV10's value.", "zero_point_term_to_add_eV": {"r²SCAN+rVV10": -0.03}}, {"quantity": "saddle's energy from the gas", "definition": "The energy of the saddle less that of the reactants apart. It's negative where the saddle lies below the gas's level.", "eV": {"r²SCAN+rVV10": -0.06, "HSE06-D3(BJ)": 0.15, "rev-vdW-DF2": 0.06, "RPBE": 0.76, "ωB97M-V on a cluster": 0.17}, "agreement": "The slab's 3 methods with dispersion disagree on the sign, and span 0.21 eV. RPBE, without dispersion, has the opposite sign to r²SCAN+rVV10. ωB97M-V on a cluster has the opposite sign to r²SCAN+rVV10.", "zero_point_term_to_add_eV": {"r²SCAN+rVV10": 0.07}}, {"quantity": "reverse barrier", "definition": "The energy of the saddle less that of the path's end.", "eV": {"r²SCAN+rVV10": 0.06, "HSE06-D3(BJ)": 0.06, "rev-vdW-DF2": 0.02, "RPBE": 0.07, "ωB97M-V on a cluster": 0.13}, "agreement": "The slab's 3 methods with dispersion span 0.04 eV.", "zero_point_term_to_add_eV": {"r²SCAN+rVV10": -0.07}}, {"quantity": "largest rise", "definition": "Each method's own largest rise from one state to a later one, between the reactants and the products, among the states that it calculated. In r²SCAN+rVV10 it's from the path's start to the products apart.", "eV": {"r²SCAN+rVV10": 0.93, "HSE06-D3(BJ)": 0.87, "rev-vdW-DF2": 0.88, "RPBE": 1.05, "ωB97M-V on a cluster": 0.86}, "agreement": "The slab's 3 methods with dispersion span 0.06 eV, or 6% of r²SCAN+rVV10's value.", "zero_point_term_to_add_eV": {"r²SCAN+rVV10": -0.05}}, {"quantity": "adsorption energy", "definition": "The energy of the path's start less that of the reactants apart. It's negative where the gas binds, before it reacts. Only places near the reacting sites were searched.", "eV": {"r²SCAN+rVV10": -0.76, "HSE06-D3(BJ)": -0.72, "rev-vdW-DF2": -0.68, "RPBE": -0.29, "ωB97M-V on a cluster": -0.69}, "agreement": "The slab's 3 methods with dispersion agree on the sign, and span 0.08 eV, or 11% of r²SCAN+rVV10's value. RPBE, without dispersion, has the same sign as r²SCAN+rVV10.", "zero_point_term_to_add_eV": {"r²SCAN+rVV10": 0.1}}, {"quantity": "reaction energy", "definition": "The energy of the products apart less that of the reactants apart. It's negative where the step releases energy. The surface after was relaxed from this path's end, and may not be in its lowest form.", "eV": {"r²SCAN+rVV10": 0.17, "HSE06-D3(BJ)": 0.14, "rev-vdW-DF2": 0.2, "RPBE": 0.02, "ωB97M-V on a cluster": 0.12}, "agreement": "The slab's 3 methods with dispersion agree on the sign, and span 0.06 eV, or 35% of r²SCAN+rVV10's value.", "zero_point_term_to_add_eV": {"r²SCAN+rVV10": 0.06}}, {"quantity": "reaction energy to the lowest product found", "definition": "The same equation's energy, to the lowest product of a separate search over sites and conformers, which a learned potential proposed and DFT relaxed. No path to that product was calculated. This case's series take this value. Its route or site, before it relaxed: at the grafted Ti, with the molecule's hydrogen going straight to the OMe. In it Ti112 is bonded to O139, O98, O148, C114, C121, C119, C115 and C117; O148 is bonded to H150 and Ti112.", "eV": {"r²SCAN+rVV10": -0.03, "HSE06-D3(BJ)": -0.04, "rev-vdW-DF2": -0.01, "RPBE": -0.14}, "agreement": "The slab's 3 methods with dispersion agree on the sign, and span 0.03 eV."}, {"quantity": "reaction energy before anything leaves", "definition": "The energy of the path's end less that of the reactants apart.", "eV": {"r²SCAN+rVV10": -0.12, "HSE06-D3(BJ)": 0.09, "rev-vdW-DF2": 0.03, "RPBE": 0.69, "ωB97M-V on a cluster": 0.04}, "agreement": "The slab's 3 methods with dispersion disagree on the sign, and span 0.21 eV, or 175% of r²SCAN+rVV10's value. RPBE, without dispersion, has the opposite sign to r²SCAN+rVV10. ωB97M-V on a cluster has the opposite sign to r²SCAN+rVV10.", "zero_point_term_to_add_eV": {"r²SCAN+rVV10": 0.14}}, {"quantity": "desorption energy of what leaves", "definition": "The energy of the products apart less that of the path's end. It includes the surface's relaxation afterwards, and no barrier to it was searched for.", "eV": {"r²SCAN+rVV10": 0.29, "HSE06-D3(BJ)": 0.05, "rev-vdW-DF2": 0.17, "RPBE": -0.67, "ωB97M-V on a cluster": 0.08}, "agreement": "The slab's 3 methods with dispersion agree on the sign, and span 0.24 eV, or 83% of r²SCAN+rVV10's value. RPBE, without dispersion, has the opposite sign to r²SCAN+rVV10.", "zero_point_term_to_add_eV": {"r²SCAN+rVV10": -0.08}}], "notes": ["No rate is given, since the barrier or the vibrations that were calculated don't support one.", "HSE06-D3(BJ)'s exact exchange is on VASP's coarser grid (PRECFOCK = Fast). "], "states": {"about": "All of these are r²SCAN+rVV10's, unless a key names another method. An atom's number is its place in the cell, and a bonded neighbour is any atom within about 1.3 times the sum of the covalent radii, which at a saddle can be a mere contact. Energies count from the surface before the step, with any arriving gas far away. An imaginary wavenumber is from DFT's curvature along a direction that the optimiser's model gave, so its size is roughly a lower limit. Stiff vibrations are the harmonic ones above 1300 cm⁻¹, of the atoms around the reacting bonds alone. A slab's gap and edges are those of the whole thin slab at its k-points, surface states and underside included, so they aren't the material's own. Where a molecule has no bound empty level, its LUMO is a state of its box. The dipole is the whole cell's, and is positive where its positive end is on top. Bader's charges are from VASP's smooth valence density, in basins that critic2 found, and in tests lay up to 0.23 e from those of our DFT code (about 6% of Si's, and 10% of H's). Bader's charges are left out where their basins were doubtful, and on a slab with covalent bonds between like atoms, where their signs can mislead. Hirshfeld's are on another scale, and are usually several times smaller. ", "in_order": [{"state": "the surface before the step", "is": "a minimum", "lengths_Å": {"H109–O139": 1.66, "O106–H109": 0.99, "Ti112–O139": 1.86}, "stiff_vibrations_per_cm": [1462, 1477, 1480, 2980, 3050, 3066, 3171], "bonded_neighbours_Å": {"O106": "H109 0.99, Si82 1.62", "H109": "O106 0.99", "Ti112": "O144 1.82, O98 1.84, O139 1.86, C119 2.35, C121 2.36, C117 2.37, C114 2.39, C115 2.39", "O139": "C138 1.41, Ti112 1.86"}, "hirshfeld_charges_e": {"O106": -0.29, "H109": 0.11, "O139": -0.28}, "gap_eV": {"r²SCAN+rVV10": 3.38, "HSE06-D3(BJ)": 4.41}, "band_edges_from_the_vacuum_eV": {"r²SCAN+rVV10": {"highest_filled": -5.42, "lowest_empty": -2.03}, "HSE06-D3(BJ)": {"highest_filled": -5.93, "lowest_empty": -1.52}}, "dipole_e_Å": 0.82}, {"state": "the arriving gas", "is": "a molecule of H₂O", "lengths_Å": {"O148–H149": 0.96}, "stiff_vibrations_per_cm": [1629, 3778, 3882], "bonded_neighbours_Å": {"O148": "H149 0.96, H150 0.96", "H149": "O148 0.96"}, "bader_charges_e": {"O148": -1.25, "H149": 0.62}, "hirshfeld_charges_e": {"O148": -0.31, "H149": 0.15}, "homo_lumo_gap_eV": {"r²SCAN+rVV10": 7.19, "HSE06-D3(BJ)": 7.95}}, {"state": "the path's start", "is": "a minimum", "energy_eV": -0.76, "lengths_Å": {"Ti112–O148": 5.55, "H149–O106": 1.68, "H109–O139": 1.64, "O148–H149": 0.99, "O106–H109": 1.0, "Ti112–O139": 1.87}, "bonded_neighbours_Å": {"O106": "H109 1.00, Si82 1.63", "H109": "O106 1.00", "Ti112": "O144 1.82, O98 1.84, O139 1.87, C119 2.33, C121 2.36, C117 2.37, C114 2.40, C115 2.40", "O139": "C138 1.42, Ti112 1.87", "O148": "H150 0.96, H149 0.99", "H149": "O148 0.99"}, "hirshfeld_charges_e": {"O106": -0.26, "H109": 0.12, "O139": -0.28, "O148": -0.21, "H149": 0.12}, "gap_eV": {"r²SCAN+rVV10": 3.41, "HSE06-D3(BJ)": 4.45}, "dipole_e_Å": 1.07}, {"state": "the saddle", "is": "a saddle", "energy_eV": -0.06, "lengths_Å": {"Ti112–O148": 2.25, "H149–O106": 1.37, "H109–O139": 1.08, "O148–H149": 1.07, "O106–H109": 1.36, "Ti112–O139": 2.08}, "angles_deg": {"H149–O148–Ti112": 109, "O139–Ti112–O148": 73, "O148–H149–O106": 167, "H109–O106–H149": 75, "O106–H109–O139": 168, "Ti112–O139–H109": 114}, "bonded_neighbours_Å": {"O106": "Si82 1.59", "H109": "O139 1.08", "Ti112": "O144 1.84, O98 1.85, O139 2.08, O148 2.25, C121 2.37, C115 2.38, C114 2.39, C117 2.40, C119 2.43", "O139": "H109 1.08, C138 1.43, Ti112 2.08", "O148": "H150 0.97, H149 1.07, Ti112 2.25", "H149": "O148 1.07"}, "hirshfeld_charges_e": {"O106": -0.33, "H109": 0.1, "O139": -0.21, "O148": -0.25, "H149": 0.09}, "gap_eV": {"r²SCAN+rVV10": 2.99, "HSE06-D3(BJ)": 4.02}, "dipole_e_Å": 0.92}, {"state": "the path's end", "is": "a minimum", "energy_eV": -0.12, "lengths_Å": {"Ti112–O148": 2.06, "H149–O106": 1.03, "H109–O139": 0.98, "O148–H149": 1.46, "O106–H109": 1.72, "Ti112–O139": 2.22}, "bonded_neighbours_Å": {"O106": "H149 1.03, Si82 1.61", "H109": "O139 0.98", "Ti112": "O144 1.86, O98 1.87, O148 2.06, O139 2.22, C117 2.37, C115 2.38, C121 2.38, C119 2.40, C114 2.40", "O139": "H109 0.98, C138 1.44, Ti112 2.22", "O148": "H150 0.97, Ti112 2.06", "H149": "O106 1.03"}, "bader_charges_e": {"O106": -1.53, "H109": 0.69, "Ti112": 2.14, "O139": -1.22, "O148": -1.28, "H149": 0.69}, "hirshfeld_charges_e": {"O106": -0.3, "H109": 0.12, "O139": -0.19, "O148": -0.33, "H149": 0.09}, "gap_eV": {"r²SCAN+rVV10": 3.02, "HSE06-D3(BJ)": 4.07}, "dipole_e_Å": 0.84}, {"state": "the surface after the step", "is": "a minimum", "lengths_Å": {"Ti112–O148": 1.92, "H149–O106": 0.98, "O148–H149": 1.7}, "stiff_vibrations_per_cm": [3314, 3601], "bonded_neighbours_Å": {"O106": "H149 0.98, Si82 1.60", "Ti112": "O144 1.81, O98 1.82, O148 1.92, C115 2.34, C121 2.35, C114 2.35, C119 2.38, C117 2.39", "O148": "H150 0.97, Ti112 1.92", "H149": "O106 0.98"}, "hirshfeld_charges_e": {"O106": -0.3, "O148": -0.35, "H149": 0.1}, "gap_eV": {"r²SCAN+rVV10": 3.09, "HSE06-D3(BJ)": 4.16}, "band_edges_from_the_vacuum_eV": {"r²SCAN+rVV10": {"highest_filled": -5.6, "lowest_empty": -2.5}, "HSE06-D3(BJ)": {"highest_filled": -6.09, "lowest_empty": -1.93}}, "dipole_e_Å": 0.67}, {"state": "the leaving gas", "is": "a molecule of CH₄O", "lengths_Å": {"H109–O139": 0.96}, "stiff_vibrations_per_cm": [1370, 1466, 1486, 1502, 2984, 3038, 3111, 3798], "bonded_neighbours_Å": {"H109": "O139 0.96", "O139": "H109 0.96, C138 1.42"}, "bader_charges_e": {"H109": 0.6, "O139": -1.16}, "hirshfeld_charges_e": {"H109": 0.16, "O139": -0.24}, "homo_lumo_gap_eV": {"r²SCAN+rVV10": 6.39, "HSE06-D3(BJ)": 7.06}}]}, "structures": {"about": "Positions in Å of the reacting groups and the atoms that hold them, with the vacuum along +z. The slab is periodic in its plane, so two bonded atoms may be printed a cell apart. The minima and saddles are r²SCAN+rVV10's.", "the path's start": "Si82 3.48 2.78 12.81; O106 3.15 2.23 14.31; H109 3.63 1.47 14.74; Ti112 3.82 -1.46 15.69; C138 5.40 0.99 16.36; O139 4.34 0.34 15.68; H140 5.67 1.91 15.82; H141 6.29 0.35 16.40; H142 5.10 1.27 17.38; O148 0.91 3.26 15.31; H149 1.81 2.93 15.03; H150 0.81 3.00 16.23", "the saddle": "Si82 3.47 2.79 12.88; O106 3.25 2.22 14.35; H109 3.80 1.47 15.34; Ti112 3.32 -1.16 15.73; C138 5.34 1.08 16.60; O139 4.04 0.75 16.11; H140 5.39 2.16 16.75; H141 6.12 0.77 15.90; H142 5.50 0.59 17.56; O148 1.85 0.30 14.85; H149 2.38 1.17 14.53; H150 1.61 -0.17 14.04", "the path's end": "Si82 3.48 2.84 12.83; O106 3.30 2.28 14.34; H109 3.64 1.50 15.83; Ti112 3.17 -1.14 15.74; C138 5.22 1.11 16.90; O139 3.86 0.83 16.51; H140 5.28 2.15 17.21; H141 5.91 0.92 16.07; H142 5.47 0.46 17.74; O148 1.96 0.28 14.88; H149 2.67 1.47 14.43; H150 1.71 -0.18 14.06"}, "run_times": ["search for the lowest product with the learned potential PET-MAD and D3(BJ), 2 runs (150 to 153 atoms): 577 to 1,391 s each on 16 vCPUs (AMD EPYC, Intel Xeon).", "first guesses at the step's saddles with the learned potential PET-MAD and D3(BJ), 2 runs (150 to 153 atoms): 700 to 876 s each on 16 vCPUs (AMD EPYC).", "relaxations with a learned potential, and not DFT, 3 runs (144 to 150 atoms): 42 to 73 s each on one shared H100.", "checks of the proposed structures with the learned potential PET-MAD and D3(BJ), 3 runs (150 to 153 atoms): 101 to 576 s each on 8 vCPUs (AMD EPYC, Intel Xeon).", "search for the step's paths with the learned potential PET-MAD and D3(BJ) (150 atoms): 6,045 s on 16 vCPUs (AMD EPYC).", "searches for saddles and their ends with a learned potential, and not DFT, 3 runs (150 atoms): 28 to 231 s each on one shared H100.", "single points of a molecule or a capped cluster in HSE06-D3(BJ), ωB97M-V, r²SCAN+rVV10, in a triple-zeta basis, in PySCF, 5 runs (23 to 29 atoms): 181 to 300 s each on 16 vCPUs (AMD EPYC, Intel Xeon).", "single points of a molecule or a capped cluster in HSE06-D3(BJ), ωB97M-V, r²SCAN+rVV10, in a triple-zeta basis, in PySCF, 2 runs (3 to 6 atoms): 15 to 22 s each on 8 vCPUs (AMD EPYC, Intel Xeon)."]}